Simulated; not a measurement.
{"formula": "Ti7Al", "space_group": "Fm-3m", "property": "relaxed structure and formation energy", "method": {"name": "r²SCAN", "program": "dft", "known_error": "On alloys and other crystals with few anions or none in our tests, it missed measured formation enthalpies by 0.05 eV per atom and volumes by 1.5% on average. Its competing phases and elements may have used any of our builds. Put on one zero, their energies agreed within 0.13 meV per atom in nine of ten, but about one magnetic run in fifty ended in another state."}, "notes": ["A learned potential took the relaxation's first steps, and DFT finished it. No distortion of lower symmetry was looked for, except any that an order of spins or orbitals brings, so the crystal may be unstable against one.", "The hull is built from a list of measured and predicted phases of these elements, in the same method. Most of those were relaxed by a learned potential and then loosely by DFT, which in a few left the potential's cell as it was.", "In our tests the cohesive energies of 22 transition metals missed by 0.4 eV per atom on average, and a compound carries its elements' errors in proportion.", "The states at the Fermi level are averaged over about 0.1 eV.", "A label such as Ti1 counts that element's sites, in the structure's order.", "The formation energy is relative to ω-Ti (lower in r²SCAN than its usual form) and fcc Al.", "Our list of phases has no other structure of this formula, so none was compared."], "caution": "Some of these results are doubtful; see the notes after them.", "values": {"formation_energy_eV_per_atom": -0.059, "energy_above_hull_meV_per_atom": 89, "cohesive_energy_eV_per_atom": 4.61, "band_gap_eV": 0.0, "states_at_fermi_level_per_eV_per_atom": 1.14, "unenhanced_sommerfeld_coefficient_mJ_per_K2_per_mol_of_atoms": 2.69, "density_g_per_cm3": 4.39, "volume_Å3_per_atom": 17.11, "magnetic_order": "ferrimagnetic", "kind_of_order_is_decided_in_this_method": false, "net_moment_μB_per_formula_unit": 0.35, "dimensions_of_bonding": 3, "is_polar": false, "nearest_neighbours_Å": {"Ti–Al": 2.89, "Ti–Ti": 2.89}, "neighbours": {"Ti1": "12 Ti at 2.89 Å [cuboctahedron]", "Ti2": "10 Ti at 2.89 Å and 2 Al at 2.89 Å [cuboctahedron]", "Al": "12 Ti at 2.89 Å [cuboctahedron]"}, "lowest_mixture_of_other_formulas": [{"formula": "Ti3Al", "space_group": "P6_3/mmc", "share_of_atoms": 0.5, "formation_energy_eV_per_atom": -0.296, "structure_is_from": "the Materials Project"}, {"formula": "Ti", "share_of_atoms": 0.5}], "energy_above_that_mixture_meV_per_atom": 89}, "structure": {"cell": {"a": 8.18}, "sites": [["Ti", "4a", 0, 0, 0], ["Ti", "24d", 0, 0.25, 0.25], ["Al", "4b", 0.5, 0.5, 0.5]], "relaxed_in": "r²SCAN", "before_relaxation": {"source": "a calculated one from the Alexandria database", "space_group": "Fm-3m", "cell": {"a": 8.162}, "sites": [["Ti", "4a", 0, 0, 0], ["Ti", "24d", 0, 0.25, 0.25], ["Al", "4b", 0.5, 0.5, 0.5]]}}, "notes_on_the_results": {"notes": ["The magnetic order is undecided, since the lowest states are too close to rank with confidence. DFT often gives a metal weak moments that the real one lacks, so this one's may not be real."]}, "run_times": {"relaxation_and_ground_state": ["The learned potential PET-MAD, first guess at the structure, which DFT may not use (8 atoms): 14 s on 4 vCPUs (AMD EPYC).", "r²SCAN single point, 18 runs: from 5 s (8 atoms, 6×6×6 k-mesh, light settings) to 51 s (8 atoms, 9×9×9 k-mesh, spin-polarised) on 4 vCPUs, summing to 6.8 min.", "r²SCAN relaxation, 4 runs (8 atoms, 7×7×7 k-mesh, spin-polarised): from 13 s (5 steps) to 21 s (4 steps) on 4 vCPUs (Intel Xeon 6975P-C), summing to 65 s.", "r²SCAN relaxation (8 atoms, 9×9×9 k-mesh, spin-polarised, 5 steps): 31 s on 16 vCPUs (Intel Xeon).", "r²SCAN single point (8 atoms, 4×4×4 k-mesh, spin-polarised): 16 s on 4 vCPUs (AMD EPYC 9R45).", "r²SCAN single point with band energies (8 atoms, 9×9×9 k-mesh, bands at 189 k-points, spin-polarised): 54 s on 4 vCPUs (Intel Xeon 6975P-C).", "Together these used 46 vCPU-minutes."]}}